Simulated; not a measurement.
{"formula": "(NH4)2Cu2P6O18·8H2O", "space_group": "P-1", "property": "band gap", "method": {"name": "HSE06, without phonons or spin–orbit coupling", "program": "dft", "known_error": "In our tests on nine magnetic oxides of copper, HSE06's gap was always wider than the measured one, by 1.4 eV on average."}, "notes": ["The least direct gap is taken within one spin.", "Excitations within a partly filled d shell can absorb light far below this gap.", "Coordinates of k are in the reciprocal axes of the conventional cell.", "The remaining notes are on the crystal's structure and ground state.", "r²SCAN binds monovalent Cu in oxides too weakly against divalent Cu and the metal, by about 0.1 eV for each Cu atom in our test against measurement. So it makes Cu₂O unstable against CuO and Cu, though the real one is stable.", "r²SCAN+rVV10 can choose the wrong magnetic order, or give one to a crystal that really has none."], "caution": "The crystal's structure or ground state is in some doubt; see the notes after the results.", "structure": {"cell": {"a": 7.33, "b": 9.427, "c": 9.673, "alpha": 61.22, "beta": 68.12, "gamma": 79.68}, "sites": [["N", "2i", 0.1947, 0.1614, 0.32], ["H", "2i", -0.0407, 0.3527, 0.5512], ["H", "2i", 0.1218, 0.1596, 0.6795], ["H", "2i", 0.1568, 0.9687, 0.7322], ["H", "2i", 0.0498, 0.1446, 0.3401], ["H", "2i", 0.1774, 0.4116, 0.4953], ["H", "2i", 0.1663, 0.6193, 0.0951], ["H", "2i", 0.1958, 0.234, 0.3719], ["H", "2i", 0.2619, 0.0531, 0.3706], ["H", "2i", 0.2878, 0.584, 0.213], ["H", "2i", 0.2665, 0.2193, 0.1925], ["H", "2i", 0.3011, 0.9311, 0.1148], ["H", "2i", 0.368, 0.9815, 0.9217], ["Cu", "1a", 0, 0, 0], ["Cu", "1e", 0.5, 0.5, 0], ["P", "2i", 0.2184, 0.3619, 0.8758], ["P", "2i", 0.3177, 0.7045, 0.6922], ["P", "2i", 0.4426, 0.7248, 0.3556], ["O", "2i", 0.0269, 0.2765, 0.9576], ["O", "2i", 0.1395, 0.052, 0.77], ["O", "2i", 0.0985, 0.3216, 0.5259], ["O", "2i", 0.1716, 0.5531, 0.7862], ["O", "2i", 0.1989, 0.8546, 0.6361], ["O", "2i", 0.2597, 0.5418, 0.1481], ["O", "2i", 0.2603, 0.9325, 0.0281], ["O", "2i", 0.293, 0.6157, 0.3838], ["O", "2i", 0.3396, 0.3326, 0.7153], ["O", "2i", 0.3497, 0.3295, 0.9741], ["O", "2i", 0.4188, 0.9021, 0.2536], ["O", "2i", 0.4394, 0.6851, 0.7936], ["O", "2i", 0.4627, 0.6874, 0.5295]], "relaxed_in": "r²SCAN+rVV10", "starting_structure": "a measured one from the Crystallography Open Database"}, "values": {"band_gap_eV": 4.5, "gap_type": "indirect", "valence_top_at": "Γ", "conduction_bottom_at": "zone-boundary point k = (0.5, 0.5, 0.5)", "least_direct_gap_eV": 4.53, "least_direct_gap_at": "Γ", "sizes_of_the_largest_moments_within_atomic_spheres_μB": {"Cu": 0.81}}, "ground_state": {"method": "r²SCAN+rVV10", "program": "dft", "energy_above_hull_meV_per_atom": 20, "band_gap_eV": 1.45, "magnetic_order": "ferromagnetic", "kind_of_order_is_decided_in_this_method": false}, "notes_on_the_results": {"notes": ["Both edges belong to the minority spin.", "The remaining notes are on the crystal's structure and ground state.", "The crystal's relaxation moved far from the starting structure.", "The magnetic order is undecided, since the lowest states are too close to rank with confidence."]}, "run_times": {"this_property": ["HSE06 single point with band energies (60 atoms, 18 k-points, bands at 7 k-points, spin-polarised): 70 s on 32 vCPUs (AMD EPYC)."]}}